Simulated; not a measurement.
{"formula": "Sr(OH)2·H2O", "space_group": "Pmc2_1", "property": "electronic permittivity and Born charges", "method": {"name": "HSE06 perturbation theory, with the ions held, on the structure from r²SCAN+rVV10", "program": "dft", "known_error": "In our tests of HSE06 on 19 crystals without moments, the electronic permittivity was typically 2% from the measured one, and at worst 35% too low, but no tested crystal was molecular or hydrogen-bonded."}, "notes": ["The indices and the reflectance, at normal incidence, hold well below the gap and above the vibrations, and the polarisability is by Clausius and Mossotti's relation. A single permittivity is a mean over directions, and the single index and the reflectance follow from the mean electronic permittivity. The principal indices are listed lowest first, and the birefringence is their spread.", "Tensors have x along a and y in the plane of a and b, and a Born tensor is that of the atom at its site's listed position, with a row for each direction of the field. An element's sites are numbered in the structure's order.", "The structure's stability wasn't tested in HSE06.", "The remaining notes are on the crystal's structure and ground state.", "The gap in r²SCAN+rVV10 is typically 20 to 30% too narrow, by our tests."], "caution": "The crystal's structure or ground state is in some doubt; see the notes after the results.", "structure": {"cell": {"a": 3.646, "b": 6.117, "c": 6.578}, "sites": [["Sr", "2a", 0, 0.1317, 0], ["O", "2a", 0, 0.2837, 0.3767], ["O", "2b", 0.5, 0.0632, 0.7162], ["O", "2b", 0.5, 0.4426, 0.011], ["H", "2b", 0.5, 0.2029, 0.648], ["H", "2b", 0.5, 0.4696, 0.1556], ["H", "4c", 0.2091, 0.3766, 0.4245]], "relaxed_in": "r²SCAN+rVV10", "starting_structure": "a calculated one from the Materials Project"}, "values": {"electronic_permittivity": 2.53, "refractive_index": 1.59, "principal_refractive_indices": [1.568, 1.591, 1.612], "birefringence": 0.044, "reflectance_below_the_gap": 0.052, "electronic_polarisability_Å3_per_formula_unit": 5.91, "electronic_permittivity_tensor": [[2.6, 0, 0], [0, 2.53, 0], [0, 0, 2.46]], "born_charges_e": [{"site": "Sr", "mean": 2.37, "tensor": [[2.49, 0, 0], [0, 2.33, 0.11], [0, 0.04, 2.29]]}, {"site": "O1", "mean": -1.37, "tensor": [[-1.54, 0, 0], [0, -1.39, -0.17], [0, -0.17, -1.19]]}, {"site": "O2", "mean": -1.46, "tensor": [[-1.71, 0, 0], [0, -1.14, -0.26], [0, -0.26, -1.53]]}, {"site": "O3", "mean": -1.52, "tensor": [[-1.72, 0, 0], [0, -1.78, 0.22], [0, 0.22, -1.05]]}, {"site": "H1", "mean": 0.31, "tensor": [[0.32, 0, 0], [0, 0.28, 0], [0, 0.01, 0.31]]}, {"site": "H2", "mean": 0.32, "tensor": [[0.34, 0, 0], [0, 0.34, -0.06], [0, -0.04, 0.29]]}, {"site": "H3", "mean": 0.67, "tensor": [[0.9, 0.49, 0.29], [0.5, 0.68, 0.2], [0.28, 0.21, 0.43]]}]}, "ground_state": {"method": "r²SCAN+rVV10", "program": "dft", "energy_above_hull_meV_per_atom": 0, "magnetic_order": "none"}, "notes_on_the_results": {"notes": ["Light that passes straight through the layers has indices of 1.568 and 1.612, which differ by 0.044.", "The remaining notes are on the crystal's structure and ground state.", "Learned potentials relaxed some other structures of this formula and put them higher, and DFT didn't calculate them, so one may still be lower."]}, "run_times": {"this_property": ["HSE06 single point (16 atoms, 16 k-points): 9 s on 16 vCPUs (AMD EPYC).", "HSE06 DFPT permittivity and Born charges with their ground state (16 atoms, 16 k-points, further k-points of its own for the field's response): 27 s on 16 vCPUs (AMD EPYC).", "Together these used 9.6 vCPU-minutes."]}}